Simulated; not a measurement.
{"material": "A free film of polar orthorhombic (Pca2₁) HfO2 with (010) faces, 6 layers of cations thick, at its crystal's own lattice, with 1 × (HF taken up) on each face of the cell", "series": ["A free film of polar orthorhombic (Pca2₁) HfO2 with (010) faces, 6 layers of cations thick, at its crystal's own lattice, with both faces ended alike. What changes is the ending.", "A free film of HfO2 with faces that come from the fluorite cube's {100}, 6 layers of cations thick, at its crystal's own lattice, with 1 × (HF taken up) on each face of the cell. What changes is the phase and its face.", "A free film of a compound in the phase polar orthorhombic (Pca2₁) with (010) faces, 6 layers of cations thick, at its crystal's own lattice, with 1 × (HF taken up) on each face of the cell. What changes is the compound.", "A free film of polar orthorhombic (Pca2₁) HfO2 with (010) faces, 6 layers of cations thick, at its crystal's own lattice, with n × (HF taken up) on each face of the cell. What changes is the number n."], "method": "Plane-wave PAW DFT in VASP 6.6.1, with static nuclei and a 600 eV cutoff, on a neutral periodic film of Hf12O24F2H2 with 14 Å of vacuum and a dipole correction. It was cut from the crystal's r²SCAN+rVV10 structure (indexed on a cell of 5.225, 5.015 and 5.038 Å at 90.0°, 90.0° and 90.0°), with a face of 5.038 × 5.225 Å at 90.0°. Energies are on a 2×2 k-mesh that is shifted off Γ. Levels are on a 2×2 one with Γ, which can miss a band's edge, and so are HSE06's energies, as differences from r²SCAN+rVV10's. One-shot HSE06 is HSE06's energy and levels on r²SCAN+rVV10's orbitals, without self-consistency. There is no vibrational energy, substrate or electrode. The learned potential PET-MAD, with an electrostatic term of ours, relaxed 894 arrangements of a face on 3 cuts of the crystal, with the inside held, and then 80 whole films. It also relaxed 2 starts made from the forms that like films take at another thickness or strain, in a smaller cell or in a like compound. With steps from PET-MAD, r²SCAN+rVV10 relaxed 3 structures, and this is the lowest that keeps the phase. The others ended +0.08 and +0.15 eV from it. No larger cell was searched, and no other phase unless this film or a like one fell into it. Every atom was free, with no symmetry. The other functionals' values are single points on that structure and on its crystal's. By our own marks, a film keeps its phase if at most a twentieth of its middle layers' bonds break, as few are new, and as vectors they lie within 0.35 Å of the crystal's on average. A bond that moves by over 1.2 Å counts as broken.", "known_errors": ["We have no measured energy for this sort of ending.", "The crystals' ionisation energies in HSE06, one-shot or self-consistent, against 9 from photoemission on oxides and GaN: 7% off on average (our mark is 10%), and 3 are too large in size; the changes between them are 71% off (mark 50%), and 24 of 27 go the right way. This missed our marks.", "A search with twice the effort, from another seed, found a lower form, by over 0.02 J/m², in 3 of 34 films with an ending or moved ions that keep their phase. The largest gain was 0.09 J/m², or 8% of their mean surface energy.", "The records give the forms so found, but a film with no such start may have missed as much.", "With hydrogen on the faces, the levels depend on which of several nearly tied arrangements is lowest. In 33 of our first 94 watered films with several forms, those within 0.1 eV of each other differed by over 0.5 eV in the vacuum's step, and by up to 1.9 eV, or 30% of an ionisation energy.", "In PBEsol, Quantum ESPRESSO's energies for each area differ from VASP's by 1.1% on average, in 82 of our bare films.", "On average over the 348 of our bare HfO2 films that had both, one-shot HSE06 differs from self-consistent HSE06 by 0.3% in the energy for each area, +0.05 eV (+0.6%) in the ionisation energy and +0.13 eV (+2.5%) in the gap.", "Another code, our DFT code, with its own PAW files, puts the polar, antipolar and tetragonal crystals' r²SCAN+rVV10 energies over the monoclinic's within 2.1 meV per cation of VASP's, and within 3.5%."], "doubts": ["Some of these results are doubtful; see the notes after them."], "thickness_at_the_crystal's_density_nm": 1.5, "r²SCAN+rVV10_phase": "Of the 40 bonds that its middle has as cut, it has broken 0, and it has made 0 new. As vectors they lie 0.04 Å from the crystal's. The coordination there is 6.9. So it keeps its phase.", "energies": {"about": "The film's energy over that of its crystal and the gases, for the area of its two faces, so it's their mean. The cell takes up 2 HF, as free molecules at 0 K.", "surface_energy_J_per_m2": {"r²SCAN+rVV10": 0.749, "r²SCAN": 0.564, "PBEsol": 0.508, "LDA": 0.52, "one-shot HSE06": 0.525, "HSE06": 0.519, "spread_as_percent_of_the_main_value": 32}, "the_compound's_usual_phase": "monoclinic (P2₁/c)", "the_film's_energy_over_that_phase's_crystal_and_the_gases_meV_per_cation": {"r²SCAN+rVV10": 249.8, "r²SCAN": 216.0, "PBEsol": 199.2, "LDA": 190.9, "one-shot HSE06": 215.7, "HSE06": 214.5}, "its_own_crystal's_part_of_that_meV_per_cation": {"r²SCAN+rVV10": 44.8, "r²SCAN": 61.7, "PBEsol": 60.0, "LDA": 48.6, "one-shot HSE06": 71.9, "HSE06": 72.4}, "coverage": "3.80 × (HF taken up) per nm²", "energy_of_the_change_from_the_bare_film_eV": {"for": "each (HF taken up)", "r²SCAN+rVV10": -2.598, "r²SCAN": -2.492, "PBEsol": -2.312, "LDA": -2.647, "one-shot HSE06": -2.314, "HSE06": -2.315, "methods_agree_on_the_sign": "yes"}}, "r²SCAN+rVV10_stress": {"about": "The film's stress beyond its crystal's, as the mean of its two faces. It's positive where a face would shrink, and x is along the cell's first axis.", "surface_stress_N_per_m": {"xx": -2.84, "yy": 0.59, "xy": 0.01}}, "r²SCAN+rVV10_polarisation": {"cations'_mean_shift_against_the_anions_along_x_y_and_the_normal_A": {"in_the_crystal": [-0.287, 0.0, 0.0], "in_the_film's_middle": [-0.297, 0.0, 0.0]}, "about_that_shift": "The film's is the crystal's, plus the mean change in each middle cation's offset from the centre of the 8 anions that are its nearest in the unstrained crystal.", "that_shift_in_the_middle_along_the_crystal's_as_percent_of_it": 103}, "levels_eV": {"the_top's_vacuum_over_the_bottom's": {"r²SCAN+rVV10": 0.0, "r²SCAN": 0.0, "PBEsol": 0.0, "LDA": 0.0, "HSE06": 0.0}, "about_the_edges": "Against the vacuum beside each face. The film's own edges are its last filled and first empty levels, wherever in the film they lie. The crystal's edges are those of the bulk, placed by the mean potential at the middle layers' cations, so they leave out surface states and confinement.", "the_film's_own_edges": {"r²SCAN+rVV10": {"top": {"ionisation_energy": 8.15, "electron_affinity": 3.32}, "bottom": {"ionisation_energy": 8.15, "electron_affinity": 3.31}, "gap": 4.83}, "one-shot HSE06": {"top": {"ionisation_energy": 8.94, "electron_affinity": 2.82}, "bottom": {"ionisation_energy": 8.93, "electron_affinity": 2.81}, "gap": 6.12}, "HSE06": {"top": {"ionisation_energy": 8.97, "electron_affinity": 2.96}, "bottom": {"ionisation_energy": 8.96, "electron_affinity": 2.95}, "gap": 6.01}}, "the_crystal's_edges": {"r²SCAN+rVV10": {"top": {"ionisation_energy": 8.3, "electron_affinity": 3.29}, "bottom": {"ionisation_energy": 8.29, "electron_affinity": 3.28}, "gap": 5.01}, "one-shot HSE06": {"top": {"ionisation_energy": 9.05, "electron_affinity": 2.78}, "bottom": {"ionisation_energy": 9.05, "electron_affinity": 2.77}, "gap": 6.27}, "HSE06": {"top": {"ionisation_energy": 9.11, "electron_affinity": 2.93}, "bottom": {"ionisation_energy": 9.11, "electron_affinity": 2.92}, "gap": 6.18}}, "change_in_the_crystal's_ionisation_energy_from_the_bare_film_as_the_faces'_mean": {"r²SCAN+rVV10": 0.44, "one-shot HSE06": 0.44, "HSE06": 0.51, "methods_agree_on_the_sign": "yes"}}, "r²SCAN+rVV10_structure": {"about": "Coordinations are Hoppe's effective ones, with their weighted bond lengths. An anion's charge is Bader's, with its hydrogens'. A face's anions are those down to 1.2 Å under its outer layer of cations.", "space_group_within_0.05_A": "P2_1", "its_cut_leaves_two_like_faces": true, "the_crystal": {"coordination": 6.8, "bond_A": 2.131, "bader_charge_e": 2.66, "anions": ["4 O on 3 cations at 2.10 Å, -1.32 e", "4 O on 4 cations at 2.17 Å, -1.34 e"]}, "layers_of_cations_from_the_top": {"coordination": [5.9, 6.8, 6.9, 6.9, 6.8, 5.9], "bond_A": [2.083, 2.13, 2.134, 2.134, 2.13, 2.083], "bader_charge_e": [2.64, 2.65, 2.66, 2.66, 2.65, 2.64]}, "spacings_between_them_A": [2.297, 2.69, 2.318, 2.69, 2.297], "their_changes_from_the_crystal's_percent": [-1.4, 0.1, -0.5, 0.1, -1.4], "each_face's_anions_and_any_foreign_ones_inside": {"top": ["1 F on 1 cation at 1.95 Å, -0.73 e", "1 O on 2 cations at 1.96 Å, -1.21 e", "2 O on 4 cations at 2.19 Å, -1.35 e", "1 OH on 2 cations at 2.09 Å, -0.64 e"], "bottom": ["1 F on 1 cation at 1.95 Å, -0.73 e", "1 O on 2 cations at 1.96 Å, -1.21 e", "2 O on 4 cations at 2.19 Å, -1.35 e", "1 OH on 2 cations at 2.10 Å, -0.64 e"]}, "cell_A": [[5.038, 0.0, 0.0], [0.0, 5.225, 0.0], [0.0, 0.0, 29.6]], "fractional_positions": {"F": "0.2856 0.3323 0.7641; 0.7862 0.6756 0.2359", "H": "0.3174 0.9966 0.7628; 0.8176 0.0122 0.2372", "O": "0.3957 0.8722 0.7424; 0.8942 0.6965 0.7409; 0.9825 0.2450 0.6794; 0.4801 0.2736 0.6763; 0.4820 0.7496 0.6620; 0.9835 0.7632 0.6576; 0.6103 0.1297 0.5980; 0.1046 0.3757 0.5977; 0.6087 0.6322 0.5719; 0.1142 0.8798 0.5707; 0.4894 0.2665 0.5076; 0.9896 0.2433 0.5072; 0.4895 0.7653 0.4929; 0.9894 0.7421 0.4924; 0.6143 0.1288 0.4294; 0.1086 0.3764 0.4282; 0.6046 0.6329 0.4023; 0.1102 0.8789 0.4021; 0.4834 0.2454 0.3425; 0.9820 0.2589 0.3380; 0.9802 0.7349 0.3238; 0.4826 0.7636 0.3207; 0.3942 0.3121 0.2592; 0.8955 0.1360 0.2577", "Hf": "0.2160 0.5534 0.7122; 0.7294 0.9581 0.7032; 0.7341 0.4687 0.6302; 0.2376 0.0468 0.6299; 0.2394 0.5401 0.5393; 0.7415 0.9699 0.5391; 0.2415 0.0387 0.4610; 0.7394 0.4685 0.4608; 0.7376 0.9619 0.3701; 0.2342 0.5399 0.3699; 0.2294 0.0505 0.2969; 0.7160 0.4552 0.2879"}}, "notes_on_the_results": {"doubts": ["The bare film that its change counts from is only metastable, 0.44 J/m² over one that has left the phase, in r²SCAN+rVV10."]}, "run_times": ["a crystal's r²SCAN+rVV10 relaxation in VASP, with steps from PET-MAD (12 atoms): 430 s on 8 vCPUs (AMD EPYC).", "a search of the faces with the learned potential PET-MAD, 8 runs (36 to 40 atoms): 108 to 389 s each on 16 vCPUs (AMD EPYC, Intel Xeon).", "a film's r²SCAN+rVV10 relaxation in VASP, with steps from PET-MAD, 13 runs (36 to 40 atoms): 285 to 1,467 s each on 16 vCPUs (AMD EPYC, Intel Xeon).", "relaxations with the learned potential PET-MAD, 12 runs (36 to 40 atoms): 21 to 92 s each on 8 vCPUs (AMD EPYC, Intel Xeon).", "a film's single points in VASP, in r²SCAN+rVV10, r²SCAN, PBEsol and the LDA, with Bader's charges by critic2, 2 runs (36 to 40 atoms): 494 to 507 s each on 16 vCPUs (AMD EPYC).", "a film's one-shot HSE06 single point in VASP, after one in r²SCAN+rVV10, 2 runs (36 to 40 atoms): 316 to 344 s each on 16 vCPUs (AMD EPYC).", "a film's HSE06 single point in VASP, after one in r²SCAN+rVV10, 2 runs (36 to 40 atoms): 1,395 to 2,576 s each on 32 vCPUs (AMD EPYC, Intel Xeon).", "a crystal's single points in VASP, in r²SCAN+rVV10, r²SCAN, PBEsol and the LDA, with Bader's charges by critic2, 2 runs (12 atoms): 212 to 257 s each on 8 vCPUs (AMD EPYC).", "a crystal's one-shot HSE06 single point in VASP, after one in r²SCAN+rVV10, 3 runs (12 atoms): 124 to 157 s each on 8 vCPUs (AMD EPYC).", "a crystal's HSE06 single point in VASP, after one in r²SCAN+rVV10 (12 atoms): 361 s on 16 vCPUs (AMD EPYC).", "a crystal's HSE06 single point in VASP, after one in r²SCAN+rVV10, 2 runs (12 atoms): 583 to 599 s each on 32 vCPUs (AMD EPYC).", "a crystal's r²SCAN+rVV10 relaxation in VASP, with steps from PET-MAD (12 atoms): 473 s on 16 vCPUs (AMD EPYC).", "a crystal's single points in VASP, in r²SCAN+rVV10, r²SCAN, PBEsol and the LDA, with Bader's charges by critic2 (12 atoms): 176 s on 16 vCPUs (AMD EPYC).", "a film's r²SCAN+rVV10 single point in VASP, as a triplet (36 atoms): 1,358 s on 16 vCPUs (AMD EPYC).", "a molecule's r²SCAN+rVV10 relaxation in VASP, and its single points in the other functionals (2 atoms): 496 s on 16 vCPUs (AMD EPYC)."]}